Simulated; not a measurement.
{"formula": "SrRhCuSb2", "space_group": "P4/nmm", "property": "relaxed structure and formation energy", "method": {"name": "r²SCAN", "program": "dft", "known_error": "On compounds other than oxides and halides in our tests, it missed measured formation enthalpies by 0.06 eV per atom and volumes by 1.6% on average. Its competing phases and elements may have used any of our builds. Put on one zero, their energies agreed within 0.13 meV per atom in nine of ten, but about one magnetic run in fifty ended in another state."}, "notes": ["A learned potential took the relaxation's first steps, and DFT finished it. No distortion of lower symmetry was looked for, except any that an order of spins or orbitals brings, so the crystal may be unstable against one.", "The values with spin–orbit coupling rest on a further run, with no atom moved. All the others leave it out.", "The hull is built from a list of measured and predicted phases of these elements, in the same method. Most of those were relaxed by a learned potential and then loosely by DFT, which in a few left the potential's cell as it was.", "In our tests the cohesive energies of 22 transition metals missed by 0.4 eV per atom on average, and a compound carries its elements' errors in proportion.", "The states at the Fermi level are averaged over about 0.1 eV.", "A label such as Sb1 counts that element's sites, in the structure's order.", "The formation energy is relative to fcc Sr (ferromagnetic in r²SCAN, unlike the real metal; the moments lower that metal by about 8 meV per Sr atom), fcc Rh, fcc Cu and rhombohedral Sb.", "Our list of phases has no other structure of this formula, so none was compared."], "structure": {"origin_choice": 2, "cell": {"a": 4.633, "c": 10.402}, "sites": [["Sr", "2c", 0.25, 0.25, 0.2433], ["Rh", "2a", 0.75, 0.25, 0], ["Cu", "2c", 0.25, 0.25, 0.6283], ["Sb", "2b", 0.75, 0.25, 0.5], ["Sb", "2c", 0.25, 0.25, 0.8767]], "relaxed_in": "r²SCAN", "before_relaxation": {"source": "a calculated one from the Open Quantum Materials Database", "space_group": "P4/nmm", "origin_choice": 2, "cell": {"a": 4.646, "c": 10.522}, "sites": [["Sr", "2c", 0.25, 0.25, 0.2432], ["Rh", "2a", 0.75, 0.25, 0], ["Cu", "2c", 0.25, 0.25, 0.6305], ["Sb", "2b", 0.75, 0.25, 0.5], ["Sb", "2c", 0.25, 0.25, 0.8769]]}}, "values": {"formation_energy_eV_per_atom": -0.604, "energy_above_hull_meV_per_atom": 106, "cohesive_energy_eV_per_atom": 3.85, "band_gap_eV": 0.0, "states_at_fermi_level_per_eV_per_atom": 0.55, "unenhanced_sommerfeld_coefficient_mJ_per_K2_per_mol_of_atoms": 1.3, "density_g_per_cm3": 7.4, "volume_Å3_per_atom": 22.32, "magnetic_order": "none", "formation_energy_with_spin_orbit_eV_per_atom": -0.601, "band_gap_with_spin_orbit_eV": 0.0, "states_at_fermi_level_with_spin_orbit_per_eV_per_atom": 0.55, "dimensions_of_bonding": 3, "is_polar": false, "nearest_neighbours_Å": {"Cu–Sb": 2.58, "Rh–Sb": 2.65, "Sr–Rh": 3.43}, "neighbours": {"Sr": "4 Rh at 3.43 Å, 8 Sb (4 at 3.51 and 4 at 3.53 Å) and 4 Cu at 3.54 Å [1 more Sb at 3.81 Å]", "Rh": "4 Sb at 2.65 Å, 4 Rh at 3.28 Å and 4 Sr at 3.43 Å", "Cu": "5 Sb (1 at 2.58 and 4 at 2.67 Å) and 4 Sr at 3.54 Å", "Sb1": "4 Cu at 2.67 Å, 4 Sb at 3.28 Å and 4 Sr at 3.53 Å [distorted cuboctahedron]", "Sb2": "1 Cu at 2.58 Å, 4 Rh at 2.65 Å and 4 Sr at 3.51 Å [1 more Sr at 3.81 Å]"}, "lowest_mixture_of_other_formulas": [{"formula": "SrCuSb", "space_group": "P6_3/mmc", "share_of_atoms": 0.6, "formation_energy_eV_per_atom": -0.835, "structure_is_from": "the Materials Project"}, {"formula": "RhSb", "space_group": "Pnma", "share_of_atoms": 0.4, "formation_energy_eV_per_atom": -0.524, "structure_is_from": "the Materials Project"}], "energy_above_that_mixture_meV_per_atom": 106}, "notes_on_the_results": {"notes": ["No lower state came from starting with parallel or opposed spins."]}, "run_times": {"relaxation_and_ground_state": ["The learned potential PET-MAD, first guess at the structure, which DFT may not use (10 atoms): 18 s on 4 vCPUs (Intel Xeon).", "r²SCAN single point, 8 runs: from 14 s (10 atoms, 144 k-points, light settings) to 74 s (20 atoms, 72 k-points, spin-polarised, light settings) on 4 vCPUs (Intel Xeon), summing to 4.7 min.", "r²SCAN single point, 2 runs (20 atoms, 72 k-points, spin-polarised, light settings): 16 to 26 s each on 16 vCPUs (Intel Xeon).", "r²SCAN relaxation (10 atoms, 192 k-points, 4 steps): 7 s on 16 vCPUs (Intel Xeon).", "r²SCAN single point with band energies (10 atoms, 196 k-points, bands at 121 k-points): 14 s on 16 vCPUs (Intel Xeon).", "r²SCAN single point with density of states (10 atoms, 147 k-points, 1,176-point k-mesh for the density of states): 8 s on 16 vCPUs (Intel Xeon).", "r²SCAN+SOC single point with density of states (10 atoms, 147 k-points, 1,176-point k-mesh for the density of states): 44 s on 16 vCPUs (Intel Xeon).", "Together these used 50 vCPU-minutes."]}}